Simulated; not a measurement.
{"formula": "Sr2MgRuO6", "space_group": "Fm-3m", "property": "magnetic ground state among collinear orders", "method": {"name": "r²SCAN", "program": "dft", "known_error": "On oxides and halides that come out as metals without a U in our tests, it told rightly whether a magnet has a net moment or is an antiferromagnet in 25 of 44, and gave moments to 32 of 38 that have no magnetic order. Its competing phases and elements may have used any of our builds. Put on one zero, their energies agreed within 0.13 meV per atom in nine of ten, but about one magnetic run in fifty ended in another state."}, "notes": ["The moments are spins alone, and a site's is that within a sphere whose radius is about 0.4 of its atom's shortest bond. That holds only a third to three quarters of a 4d or 5d ion's spin.", "The polarisation is averaged over about 0.1 eV.", "Without a U, r²SCAN can turn an insulating oxide or halide with moments into a metal.", "r²SCAN can give a metal moments that are too large, or that the real one lacks, and can choose the wrong order."], "caution": "Some of these results are doubtful; see the notes after them.", "structure": {"cell": {"a": 7.853}, "sites": [["Sr", "8c", 0.25, 0.25, 0.25], ["Mg", "4a", 0, 0, 0], ["Ru", "4b", 0.5, 0.5, 0.5], ["O", "24e", 0.2576, 0, 0]], "relaxed_in": "r²SCAN", "starting_structure": "a calculated one from the Open Quantum Materials Database"}, "values": {"magnetic_order": "ferromagnetic", "kind_of_order_is_decided_in_this_method": true, "net_moment_μB_per_formula_unit": 2.0, "magnetisation_T": 0.19, "site_moments_μB": {"Ru": 1.07, "O": 0.07}, "spin_polarisation_at_fermi_level_percent": 100, "whole_band_gap_of_the_insulating_spin_eV": 0.96, "list_of_orders": [{"order": "parallel spins", "energy_meV_per_magnetic_atom": 0}, {"order": "spins opposed in 1/4 of the Ru–Ru pairs at 5.55 Å", "energy_meV_per_magnetic_atom": 16.2}, {"order": "spins opposed in half of the Ru–Ru pairs at 5.55 Å", "energy_meV_per_magnetic_atom": 34}, {"order": "spins opposed in 2/3 of the Ru–Ru pairs at 5.55 Å", "energy_meV_per_magnetic_atom": 64}]}, "ground_state": {"method": "r²SCAN", "program": "dft", "energy_above_hull_meV_per_atom": 0}, "notes_on_the_results": {"notes": ["By their coarse meshes of k-points, the list's energies can be several meV off.", "This is the lowest state found from nine collinear starts. The list's distances and energies, per Ru, are from rougher runs with fewer k-points, on the structure relaxed from parallel spins. With the full k-points, and relaxed only where that promised a gain, the best other state of short period (spins opposed in half of the pairs at 5.55 Å) lies 37 meV per Ru higher. An order that turns over less often, as with two layers up and two down, or unevenly, as with one spin in four, lies closer to parallel spins, at +13.8 meV per Ru with the full k-points, but isn't counted as the best other state. The list leaves out the state without moments, which lies at +340.", "The Ru ions lie on a symmetry axis and, by a rough count from the net moment, may have their d level partly filled. Uniform strains that split it led to no clearly lower state, but no run started from a Jahn–Teller distortion that alternates from ion to ion. So r²SCAN could have missed a gap that needs such a distortion, or an order of the orbitals or charges.", "It is a half-metal, with its gap in the minority spin.", "The ground state leaves out spin–orbit coupling, which is strong on Ru, and can change or remove the moments, and with them the order and any gap."]}}